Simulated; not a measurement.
{"formula": "C5H6N2OSe", "space_group": "P2_1/c", "property": "orbital make-up of the electronic states", "method": {"name": "r²SCAN+rVV10, with Löwdin's projections of the states", "program": "our DFT code", "known_error": "In our tests on 61 crystals, our DFT code and VASP agreed within 0.05 eV on a centre and 1 point on a share nine times in ten, but another choice of orbitals often changes a share by 10 to 60% of itself, and typically moves a centre by 0.1 eV, or by 0.3 for an early metal's d and 0.7 for a metal's p."}, "notes": ["Our DFT code projects the states on free atoms' orbitals, made orthogonal by Löwdin's method, and our own script averages over energy, so counts and shares are approximate.", "A shell's centre is the mean energy of the middle 80% of its filled states, over all its element's atoms, and its marks are the means around their 10% and 90% points. Its count includes its share of the bonds, so a formally empty shell has one too.", "Energies are from the valence-band top, and states are counted down to −12 eV. A shell may have gaps between its marks, so its centre is a mean and needn't be a level. Weight in a distant band can pull a mark far out, and the centre too.", "The shares of the highest filled and the lowest empty state are means over any states that are degenerate with them. Those within 0.3 eV can differ, since a flatter band nearby can outweigh that state.", "The rest of the states lies in shells that aren't named, such as most elements' outer s, or in no orbital, as between the atoms.", "These states are calculated without spin–orbit coupling, which would split Se 4p.", "The remaining notes are on the crystal's structure and ground state.", "In a crystal of molecules, the gap in r²SCAN+rVV10 was typically 35 to 45% narrower than by G₀W₀ in our tests."], "caution": "Some of these results are doubtful; see the notes after them.", "values": {"filled_shells": {"C 2p": {"electrons_per_atom": 2.5, "centre_eV": -6.14, "lower_mark_eV": -10.1, "upper_mark_eV": -2.6}, "H 1s": {"electrons_per_atom": 0.6, "centre_eV": -6.77, "lower_mark_eV": -10.9, "upper_mark_eV": -4.4}, "O 2p": {"electrons_per_atom": 4.6, "centre_eV": -4.03, "lower_mark_eV": -7.6, "upper_mark_eV": -1.9}, "N 2p": {"electrons_per_atom": 3.4, "centre_eV": -7.03, "lower_mark_eV": -11.3, "upper_mark_eV": -2.3}, "Se 4p": {"electrons_per_atom": 4.3, "centre_eV": -1.32, "lower_mark_eV": -5.0, "upper_mark_eV": -0.2}}, "shares_within_0.3_eV_of_the_valence_band_top_percent": {"Se 4p": 78, "C 2p": 10, "N 2p": 9, "O 2p": 1, "H 1s": 1, "the rest": 2}, "shares_within_0.3_eV_of_the_conduction_band_bottom_percent": {"C 2p": 65, "N 2p": 15, "Se 4p": 6, "H 1s": 4, "O 2p": 4, "the rest": 5}, "shares_of_the_highest_filled_state_percent": {"Se 4p": 75, "C 2p": 12, "N 2p": 9, "O 2p": 1, "the rest": 2}, "shares_of_the_lowest_empty_state_percent": {"C 2p": 63, "N 2p": 14, "Se 4p": 9, "H 1s": 6, "O 2p": 1, "the rest": 6}}, "structure": {"cell": {"a": 4.256, "b": 14.635, "c": 9.617, "beta": 89.3}, "sites": [["C", "4e", 0.0703, 0.1979, 0.0658], ["C", "4e", 0.1378, 0.6859, 0.5391], ["C", "4e", 0.168, 0.6525, 0.0795], ["C", "4e", 0.1701, 0.2125, 0.6018], ["C", "4e", 0.2501, 0.5948, 0.5847], ["H", "4e", 0.1115, 0.0772, 0.5498], ["H", "4e", 0.1155, 0.5716, 0.6761], ["H", "4e", 0.1605, 0.1407, 0.1242], ["H", "4e", 0.2203, 0.5457, 0.5009], ["H", "4e", 0.4074, 0.7508, 0.1887], ["H", "4e", 0.4957, 0.5974, 0.615], ["O", "4e", 0.3591, 0.192, 0.6937], ["N", "4e", 0.0391, 0.1422, 0.5244], ["N", "4e", 0.2508, 0.7397, 0.1089], ["Se", "4e", 0.33, 0.5552, 0.1738]], "relaxed_in": "r²SCAN+rVV10", "starting_structure": "a measured one from the Crystallography Open Database"}, "ground_state": {"method": "r²SCAN+rVV10", "program": "our DFT code", "energy_above_hull_meV_per_atom": 149, "magnetic_order": "none"}, "notes_on_the_results": {"notes": ["What a shell has below the lowest energy that is counted, as in the 2s bands of N, O and F, is left out, so its count can be short. That limit may run through a band here, so the marks and centres of C 2p, H 1s and N 2p may depend on it."]}, "run_times": {"this_property": ["Our DFT code, r²SCAN+rVV10 single point with density of states (60 atoms, 54 k-points, 312-point k-mesh for the density of states): 1.7 min on 16 vCPUs (AMD EPYC)."]}}